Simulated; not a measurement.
{"formula": "LiPt4CdP", "space_group": "P4/mmm", "property": "band gap", "method": {"name": "HSE06, without phonons or spin–orbit coupling, but for the values that name the coupling", "program": "dft", "known_error": "In our tests HSE06 closed several narrow gaps, of up to 0.3 eV, and an optical one of 0.75 eV. A zero can also be false where the real crystal has a lower symmetry."}, "structure": {"cell": {"a": 3.922, "c": 6.999}, "sites": [["Li", "1a", 0, 0, 0], ["Pt", "4i", 0, 0.5, 0.2941], ["Cd", "1c", 0.5, 0.5, 0], ["P", "1d", 0.5, 0.5, 0.5]], "relaxed_in": "r²SCAN", "starting_structure": "a calculated one, made by putting other elements into a structure from the Materials Project or the Crystallography Open Database and relaxing it with the learned potential PET-OMat"}, "values": {"band_gap_eV": 0.0, "band_gap_with_spin_orbit_eV": 0.0}, "ground_state": {"method": "r²SCAN", "program": "dft", "energy_above_hull_meV_per_atom": 53, "band_gap_eV": 0.0, "band_gap_with_spin_orbit_eV": 0.0, "magnetic_order": "none"}, "notes_on_the_results": {"notes": ["When HSE06 is made self-consistent with spin–orbit coupling, there is still no gap."]}, "run_times": {"this_property": ["HSE06 single point with band energies (7 atoms, 128 k-points, bands at 6 k-points): 15 s on 16 vCPUs (Intel Xeon).", "r²SCAN+SOC single point with band energies (7 atoms, 294 k-points, with a search for the band edges over many further k-points): 8 s on 16 vCPUs (Intel Xeon).", "HSE06+SOC single point with band energies (7 atoms, 128 k-points, bands at 4 k-points): 3.5 min on 16 vCPUs (Intel Xeon).", "Together these used 62 vCPU-minutes."]}}